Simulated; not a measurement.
{"material": "amorphous SiO₂/largely crystalline HfO₂ with an oxide layer of 75% Na and 25% Li", "family": "dipole layers between amorphous silica and largely crystalline hafnia", "design": {"dopant": "Li", "codopant": "Na", "share": 75}, "added_cations_1e14_per_cm2": {"Li": 1.81, "Na": 5.44}, "method": "Learned potentials made this structure. NEP89 quenched the two films, and PET-MAD relaxed them, and then, with every mass set to 25 u, melted the middle of the stack at 5000 K, held it at 3200 K for 4.5 ps, cooled it to 1400 K in 9 ps and then to 100 K, and relaxed it. r²SCAN at 500 eV (PAW, Γ point, dipole correction) then relaxed it for up to 12 steps, towards 0.12 eV/Å. Atoms tagged 0 stayed where the potentials put them, and those tagged 2 moved as one body. The undoped stacks' and crystalline oxides' values were calculated beforehand in the DFT code, with the same PAW files. A threshold shift is the vacuum step of a blank, which is the same stack with a layer of HfO₂, less this stack's.", "check_against_measurements": "This method missed its check: for six elements, differences between mean shifts were 0.32 V off, where 0.25 was allowed and predicting no change gives 0.44. That supports a large change's direction, and not its size. The other quantities are unchecked. No measured shift was compared for Li. No measured shift was compared for Na.", "limits": "There is no silicon channel, gate metal or fixed charge, and the layer was put at the interface by hand. The potentials have no explicit long-range electrostatics. PET-MAD's energies favour large dipoles more than r²SCAN's do, so it probably exaggerates differences between layers. The slab's free faces can set its gap. The melt's height is fixed by an assumed volume for each oxide, which the added thickness mostly repeats.", "note": "This is one small glass. Its step scatters from glass to glass by 0.6 to 1.2 V, depending on the layer, so only the mean of many is a prediction. A state's shares are as the DFT code divides it among the atoms, and another division would give other shares.", "zero_of_the_shifts": "The blank only adds HfO₂ to HfO₂, which should shift nothing, yet its vacuum step lies 0.26 ± 0.05 V from that of the stack with no layer, for an unknown cause. So the zero of these shifts is unsure by about that much, and those from the blank were mostly more negative than the measured ones.", "threshold_shift_of_all_cells_V": {"mean": -1.454, "standard_error": 0.088, "cells": 125, "mean_from_the_stack_with_no_layer": -1.189}, "r2SCAN": {"vacuum_step_hafnia_less_silica_eV": -0.392, "slab_gap_eV": 3.856, "highest_filled_state_shares": {"Si": 0.0, "O": 0.92, "Hf": 0.05, "Na": 0.01, "Li": 0.02}, "lowest_empty_state_shares": {"Si": 0.01, "O": 0.45, "Hf": 0.53, "Na": 0.01, "Li": 0.0}, "threshold_shift_V": -1.004, "largest_force_left_eV_per_angstrom": 0.129, "dopants": {"Li": {"effective_coordination_number": 2.45, "oxygen_bond_angstrom": 1.867, "share_of_its_oxygens_on_Si": 0.6, "share_of_its_oxygens_on_Hf": 0.4}, "Na": {"effective_coordination_number": 3.92, "oxygen_bond_angstrom": 2.358, "share_of_its_oxygens_on_Si": 0.64, "share_of_its_oxygens_on_Hf": 0.64}}, "Si_O_Si_bridges": 42, "oxygens_on_one_Si": 12, "O_O_bonds": 0}, "structure_from_the_learned_potentials": {"cell_angstrom": [10.5, 10.5, 28.0], "elements": "Si O O Si O O O O O O O O O O Si O O O O Si O Si O Si O O O Si O O Si O Si Si O O O O O Si O O Si Si Si Si Si O O O O O O Si Si O O O Si Si Si Si O O O O O O Si Si O O O O Hf O O Hf Hf O O Hf O O O O O Hf Hf O O Hf Hf O O Hf O O O O O Hf O O O Hf Hf Hf O O Hf O O O Hf O O O O O O O O Hf O Hf Hf Hf Hf O O O O O O O O Hf Hf Hf Hf O O O O Na Na O Na O Na Li O Na Na Li", "tags": "100111110011010010000000101011011001100100010100000110010011110011111001221221222221111112221121211121212221121212221122112211212111221212221111111111111111", "positions_angstrom": [[5.966, 3.906, 12.457], [6.033, 1.217, 6.36], [3.886, 8.082, 8.676], [3.332, 1.09, 15.552], [8.846, 2.103, 11.871], [2.408, 4.801, 10.295], [9.988, 0.899, 9.752], [5.666, 4.432, 10.999], [4.447, 2.524, 8.087], [1.002, 2.716, 5.323], [7.532, 4.207, 12.965], [8.467, 2.188, 14.519], [8.086, 0.843, 8.046], [1.68, 7.466, 9.878], [3.244, 1.565, 8.616], [6.092, 9.52, 7.892], [3.547, 2.481, 14.764], [9.304, 9.105, 8.095], [6.905, 5.936, 6.089], [1.547, 9.244, 5.927], [5.449, 5.414, 8.339], [9.769, 4.477, 8.556], [0.288, 3.91, 7.456], [2.596, 6.413, 6.05], [7.92, 9.374, 13.226], [10.462, 9.365, 5.648], [8.37, 9.58, 10.441], [6.982, 0.121, 7.062], [2.12, 5.25, 17.274], [4.838, 4.394, 13.512], [2.14, 1.703, 5.938], [0.616, 2.96, 11.015], [6.879, 8.017, 13.452], [4.805, 9.402, 8.863], [7.857, 9.764, 5.994], [9.035, 3.343, 9.457], [2.916, 2.14, 10.084], [8.753, 5.523, 7.866], [1.642, 5.239, 5.452], [3.37, 3.811, 13.875], [5.622, 3.816, 6.187], [9.032, 7.354, 6.031], [8.516, 5.862, 6.302], [7.855, 2.582, 13.095], [4.952, 2.414, 6.536], [0.19, 7.015, 13.101], [9.152, 8.893, 6.459], [4.192, 6.049, 6.03], [2.104, 0.169, 5.386], [2.278, 7.878, 5.345], [9.487, 4.816, 5.441], [2.724, 3.236, 12.461], [0.986, 6.072, 12.001], [5.515, 5.344, 6.703], [2.284, 7.912, 8.427], [5.216, 9.427, 10.379], [2.138, 6.531, 7.605], [2.01, 1.713, 7.574], [8.922, 10.344, 9.098], [1.246, 5.987, 10.435], [2.199, 3.302, 10.961], [9.721, 2.302, 10.531], [3.814, 0.082, 8.454], [1.738, 9.137, 7.53], [10.459, 5.464, 9.639], [9.952, 8.132, 12.1], [7.357, 7.022, 14.588], [6.281, 2.225, 12.667], [8.475, 8.718, 11.809], [0.465, 4.179, 5.866], [3.65, 2.209, 5.588], [9.748, 9.178, 16.038], [7.294, 10.161, 22.61], [2.046, 3.15, 22.628], [2.841, 8.818, 18.706], [2.047, 10.155, 22.616], [4.49, 6.647, 22.677], [6.682, 8.349, 18.201], [5.919, 3.15, 21.136], [9.734, 3.154, 22.674], [7.294, 3.158, 22.604], [0.674, 10.156, 21.144], [9.736, 6.657, 22.668], [0.409, 6.69, 19.061], [3.846, 7.216, 15.518], [10.442, 6.584, 16.532], [1.819, 8.312, 17.094], [8.647, 2.806, 16.517], [7.138, 4.927, 18.435], [2.046, 6.657, 22.626], [4.49, 3.145, 22.672], [0.676, 3.156, 21.153], [5.06, 1.462, 18.267], [7.331, 4.469, 16.392], [10.059, 4.905, 20.858], [4.704, 8.95, 15.637], [2.083, 8.403, 20.664], [3.422, 0.154, 18.767], [8.568, 9.363, 18.505], [4.571, 8.437, 17.785], [7.331, 8.404, 20.659], [2.06, 6.521, 15.719], [10.057, 8.406, 20.852], [5.996, 6.548, 19.044], [2.086, 4.908, 20.671], [8.589, 8.405, 22.241], [3.338, 1.398, 22.249], [10.228, 8.367, 17.659], [0.887, 10.001, 18.953], [7.332, 4.913, 20.655], [1.733, 1.468, 18.371], [4.489, 10.148, 22.674], [8.062, 6.805, 17.54], [9.736, 10.155, 22.667], [8.586, 1.405, 22.238], [7.329, 1.406, 20.652], [3.427, 2.55, 18.174], [5.91, 3.324, 19.0], [10.058, 1.408, 20.854], [4.803, 1.398, 20.853], [6.197, 10.293, 19.056], [10.005, 4.195, 16.068], [4.808, 4.901, 20.861], [3.338, 8.397, 22.25], [3.352, 10.246, 14.636], [8.669, 5.955, 15.672], [8.586, 4.905, 22.241], [8.296, 0.772, 18.803], [5.92, 10.151, 21.142], [0.887, 3.201, 19.028], [9.716, 6.004, 13.875], [7.146, 1.634, 17.455], [2.082, 1.41, 20.664], [4.806, 8.399, 20.859], [5.446, 8.652, 13.711], [7.296, 6.656, 22.62], [1.244, 7.642, 14.119], [0.677, 6.656, 21.15], [5.925, 6.651, 21.147], [3.341, 4.898, 22.254], [0.325, 4.956, 18.04], [6.602, 9.021, 16.326], [7.318, 7.51, 11.883], [8.882, 4.025, 18.421], [1.932, 1.123, 16.375], [7.288, 5.784, 10.004], [4.513, 6.516, 10.292], [4.691, 0.742, 16.418], [0.293, 3.962, 13.907], [2.351, 4.872, 14.472], [5.089, 10.472, 12.317], [5.149, 3.916, 9.312], [9.754, 1.509, 17.656], [1.114, 9.73, 15.042], [3.603, 4.646, 18.83], [8.158, 9.603, 15.355]]}, "structure_after_r2SCAN": {"cell_angstrom": [10.5, 10.5, 28.0], "elements": "Si O O Si O O O O O O O O O O Si O O O O Si O Si O Si O O O Si O O Si O Si Si O O O O O Si O O Si Si Si Si Si O O O O O O Si Si O O O Si Si Si Si O O O O O O Si Si O O O O Hf O O Hf Hf O O Hf O O O O O Hf Hf O O Hf Hf O O Hf O O O O O Hf O O O Hf Hf Hf O O Hf O O O Hf O O O O O O O O Hf O Hf Hf Hf Hf O O O O O O O O Hf Hf Hf Hf O O O O Na Na O Na O Na Li O Na Na Li", "tags": "100111110011010010000000101011011001100100010100000110010011110011111001221221222221111112221121211121212221121212221122112211212111221212221111111111111111", "positions_angstrom": [[5.907, 3.972, 12.434], [6.033, 1.217, 6.36], [3.886, 8.082, 8.676], [3.201, 1.141, 15.315], [8.746, 2.038, 11.764], [2.381, 4.736, 10.19], [10.032, 0.884, 9.709], [5.566, 4.595, 11.03], [4.447, 2.524, 8.087], [1.002, 2.716, 5.323], [7.503, 4.15, 12.92], [8.267, 2.002, 14.382], [8.086, 0.843, 8.046], [1.672, 7.474, 9.868], [3.244, 1.565, 8.616], [6.092, 9.52, 7.892], [3.452, 2.608, 14.723], [9.304, 9.105, 8.095], [6.905, 5.936, 6.089], [1.547, 9.244, 5.927], [5.449, 5.414, 8.339], [9.769, 4.477, 8.556], [0.288, 3.91, 7.456], [2.596, 6.413, 6.05], [7.885, 9.328, 13.115], [10.462, 9.365, 5.648], [8.265, 9.673, 10.376], [6.982, 0.121, 7.062], [1.988, 5.384, 17.034], [4.829, 4.456, 13.543], [2.14, 1.703, 5.938], [0.576, 2.934, 11.048], [6.77, 8.049, 13.293], [4.805, 9.402, 8.863], [7.857, 9.764, 5.994], [9.036, 3.328, 9.429], [2.877, 2.096, 10.087], [8.753, 5.523, 7.866], [1.642, 5.239, 5.452], [3.327, 3.913, 13.807], [5.622, 3.816, 6.187], [9.032, 7.354, 6.031], [8.516, 5.862, 6.302], [7.728, 2.505, 12.966], [4.952, 2.414, 6.536], [0.099, 7.063, 12.882], [9.152, 8.893, 6.459], [4.192, 6.049, 6.03], [2.104, 0.169, 5.386], [2.278, 7.878, 5.345], [9.487, 4.816, 5.441], [2.761, 3.271, 12.39], [0.971, 6.036, 11.922], [5.515, 5.344, 6.703], [2.284, 7.912, 8.427], [5.185, 9.455, 10.388], [2.138, 6.531, 7.605], [2.01, 1.713, 7.574], [8.929, 10.361, 9.069], [1.276, 5.969, 10.365], [2.159, 3.281, 10.93], [9.701, 2.272, 10.492], [3.814, 0.082, 8.454], [1.738, 9.137, 7.53], [10.464, 5.47, 9.606], [9.876, 8.116, 11.819], [7.104, 6.932, 14.346], [6.139, 2.263, 12.522], [8.387, 8.713, 11.661], [0.465, 4.179, 5.866], [3.65, 2.209, 5.588], [9.64, 9.286, 15.721], [7.12, 10.274, 22.292], [1.872, 3.263, 22.309], [2.716, 8.916, 18.419], [1.872, 10.268, 22.297], [4.316, 6.76, 22.358], [6.533, 8.432, 17.87], [5.745, 3.264, 20.818], [9.56, 3.267, 22.355], [7.12, 3.271, 22.286], [0.5, 10.269, 20.826], [9.561, 6.77, 22.349], [0.253, 6.818, 18.756], [3.732, 7.322, 15.218], [10.28, 6.658, 16.26], [1.702, 8.415, 16.794], [8.508, 2.872, 16.272], [6.973, 5.036, 18.134], [1.872, 6.77, 22.308], [4.316, 3.258, 22.353], [0.502, 3.27, 20.834], [4.91, 1.556, 17.997], [7.179, 4.491, 16.115], [9.885, 5.018, 20.54], [4.589, 9.054, 15.346], [1.908, 8.516, 20.346], [3.269, 0.246, 18.522], [8.409, 9.437, 18.162], [4.435, 8.557, 17.459], [7.156, 8.518, 20.341], [1.948, 6.654, 15.492], [9.883, 8.52, 20.534], [5.817, 6.655, 18.73], [1.911, 5.021, 20.353], [8.414, 8.519, 21.923], [3.164, 1.511, 21.931], [10.104, 8.488, 17.343], [0.733, 10.085, 18.632], [7.158, 5.026, 20.337], [1.566, 1.551, 18.073], [4.315, 10.261, 22.356], [7.859, 6.864, 17.215], [9.561, 10.269, 22.349], [8.411, 1.518, 21.92], [7.155, 1.519, 20.334], [3.265, 2.606, 17.794], [5.719, 3.439, 18.688], [9.884, 1.522, 20.536], [4.628, 1.512, 20.534], [6.046, 10.375, 18.744], [9.856, 4.238, 15.743], [4.634, 5.015, 20.543], [3.164, 8.51, 21.931], [3.27, 10.392, 14.268], [8.514, 5.982, 15.404], [8.412, 5.018, 21.923], [8.143, 0.834, 18.534], [5.746, 10.264, 20.823], [0.747, 3.301, 18.71], [9.559, 6.107, 13.62], [6.996, 1.724, 17.213], [1.908, 1.523, 20.346], [4.632, 8.512, 20.54], [5.318, 8.687, 13.399], [7.122, 6.77, 22.302], [1.126, 7.746, 13.881], [0.502, 6.769, 20.831], [5.751, 6.765, 20.828], [3.167, 5.012, 21.936], [0.185, 5.07, 17.768], [6.493, 9.099, 15.972], [7.197, 7.546, 11.704], [8.739, 4.159, 18.12], [1.778, 1.091, 16.089], [7.113, 5.658, 9.8], [4.846, 7.297, 11.044], [4.533, 0.717, 16.18], [0.236, 4.12, 13.624], [2.267, 4.986, 14.284], [4.804, 10.644, 12.237], [4.683, 4.262, 9.442], [9.607, 1.587, 17.42], [0.988, 9.84, 14.692], [3.462, 4.69, 18.518], [8.071, 9.908, 15.089]]}, "run_times": ["melt and quench of 2 cells with the learned potential PET-MAD, 64 runs (156 atoms): 2,071 to 7,393 s each on 4 vCPUs (AMD EPYC, Intel Xeon).", "r²SCAN relaxation, 126 runs (156 atoms): 105 to 1,042 s each on 16 vCPUs (AMD EPYC, Intel Xeon).", "HSE06 single point, 4 runs (156 atoms): 309 to 415 s each on 16 vCPUs (AMD EPYC)."]}